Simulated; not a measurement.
{"formula": "C19H10O3", "space_group": "P-1", "property": "refractive index and optical absorption", "method": {"name": "r²SCAN+rVV10 by independent particles, moved to HSE06's gap, without excitons, local fields, phonons or spin–orbit coupling", "program": "dft", "known_error": "In our tests on three crystals of molecules or rare-gas atoms the refractive index was 6 to 9% too high, partly because their relaxed cells are denser than the measured ones."}, "notes": ["Local fields, which are strong in a molecule or a molecular ion, would lower the index most along its bonds, and can halve the birefringence, though they hardly changed a carbonate's.", "The onsets rest on HSE06's gap, which is too narrow in such crystals, and leave out excitons, which lower a real edge and so take back much of that error, or reverse it. In our two tests, that gap lay 0.3 and 0.4 eV above the measured edge of absorption.", "Coordinates of k are in the reciprocal axes of the conventional cell."], "caution": "The crystal's structure or ground state is in some doubt; see the notes after the results.", "structure": {"cell": {"a": 6.684, "b": 8.496, "c": 11.21, "alpha": 106.51, "beta": 91.68, "gamma": 100.21}, "sites": [["C", "2i", 0.1039, 0.4626, 0.3333], ["C", "2i", 0.1248, 0.5067, 0.2266], ["C", "2i", 0.1753, 0.6855, 0.2639], ["C", "2i", 0.1842, 0.7352, 0.3932], ["C", "2i", 0.1964, 0.7689, 0.0683], ["C", "2i", 0.2088, 0.8084, 0.1994], ["C", "2i", 0.2289, 0.8928, 0.0102], ["C", "2i", 0.2287, 0.9031, 0.4693], ["C", "2i", 0.2415, 0.9536, 0.6055], ["C", "2i", 0.2549, 0.9798, 0.2718], ["C", "2i", 0.2622, 0.0221, 0.4047], ["C", "2i", 0.2793, 0.0616, 0.0824], ["C", "2i", 0.2847, 0.1347, 0.6637], ["C", "2i", 0.293, 0.1043, 0.2104], ["C", "2i", 0.2973, 0.2014, 0.7935], ["C", "2i", 0.3125, 0.245, 0.5911], ["C", "2i", 0.3357, 0.3721, 0.8484], ["C", "2i", 0.3497, 0.4178, 0.645], ["C", "2i", 0.3608, 0.48, 0.7737], ["H", "2i", 0.0544, 0.345, 0.3522], ["H", "2i", 0.1036, 0.421, 0.1334], ["H", "2i", 0.1607, 0.6382, 0.0135], ["H", "2i", 0.2173, 0.8609, 0.9089], ["H", "2i", 0.2749, 0.1132, 0.8473], ["H", "2i", 0.309, 0.1594, 0.0372], ["H", "2i", 0.3334, 0.2342, 0.2655], ["H", "2i", 0.3448, 0.4228, 0.9493], ["H", "2i", 0.3646, 0.5003, 0.5863], ["H", "2i", 0.3868, 0.6144, 0.8162], ["O", "2i", 0.1409, 0.6002, 0.4362], ["O", "2i", 0.2185, 0.8533, 0.667], ["O", "2i", 0.3034, 0.1888, 0.4643]], "relaxed_in": "r²SCAN+rVV10", "starting_structure": "a measured one from the Crystallography Open Database"}, "values": {"refractive_index_at_long_wavelengths": 2.0, "electronic_permittivity": 4.01, "refractive_index_at_589_nm": 2.15, "refractive_index_at_589_nm_by_polarisation": {"at 3° from a": 1.59, "at 44° from b": 2.32, "at 27° from c": 2.44}, "birefringence_at_long_wavelengths": 0.673, "birefringence_at_589_nm": 0.855, "abbe_number": null, "onset_of_direct_absorption_at_1_per_μm_eV": 2.88, "onset_above_band_gap_eV": 0.33, "onset_of_direct_absorption_at_10_per_μm_eV": 2.96, "direct_absorption_at_589_nm_per_μm": 0, "efficiency_of_an_ideal_solar_cell_0.5_μm_thick_by_direct_absorption_percent": 7.4}, "ground_state": {"method": "r²SCAN+rVV10", "program": "dft", "energy_above_hull_meV_per_atom": 233, "magnetic_order": "none"}, "notes_on_the_results": {"notes": ["Every transition is moved up by 0.60 eV, which makes the least direct gap 2.58 eV, as in HSE06. The band gap in HSE06 is 2.55 eV, and without phonons nothing is absorbed between the two.", "The transition across r²SCAN+rVV10's least direct gap, at the zone-boundary point k = (0, 0.5, −0.5), is forbidden or nearly so: its Kane energy 2|p|²/m is under 0.01 eV. The first transition at that point whose mean Kane energy is 1 eV or more lies 0.96 eV higher.", "Direct absorption that is under 1 per μm, but can still matter in a thick piece, begins at the least direct gap of 2.58 eV.", "Some polarisation reaches 1 per μm at 2.66 eV, and at 3.11 eV all of them do, a spread of 0.45 eV. The first polarisation lies at 44° from a and the last along a, 46° apart.", "Up to 10 eV, the mean ε₂, smoothed by 0.1 eV, has 7 peaks, of which the lowest in energy and the most prominent are 2.9 at 3.1 eV, 5.0 at 4.7 eV, 3.4 at 5.7 eV and 3.6 at 6.3 eV.", "The mean index rises by 0.1775 from 656 to 486 nm, for an Abbe number of 6.5, which doesn't count, since the crystal absorbs at or near those wavelengths.", "Sunlight (AM1.5G) offers 5.7 mA/cm² above the band gap of 2.55 eV, of which a film 500 nm thick on a mirror, with no reflection at its front, absorbs 3.6. With only the radiative loss of a perfect absorber with that gap, a film's efficiency would be 7.4%.", "The remaining notes are on the crystal's structure and ground state.", "Its volume ends 6% smaller than in the measured structure from which it began. The calculation leaves out thermal and zero-point expansion.", "In our tests on crystals of molecules, so narrow a gap in r²SCAN+rVV10 was typically 25 to 40% narrower than HSE06's, which may itself be too narrow."]}, "run_times": {"this_property": ["HSE06 single point with band energies (64 atoms, 18 k-points, bands at 6 k-points): 55 s on 32 vCPUs (Intel Xeon).", "r²SCAN+rVV10 single point with independent-particle optics (64 atoms, 36 k-points, 18-point k-mesh for the optics, 253 bands, k·p interpolation between the k-points): 53 s on 16 vCPUs (AMD EPYC).", "r²SCAN+rVV10 single point with independent-particle optics (64 atoms, 36 k-points, 1 k-point for the optics, 82 empty bands): 32 s on 16 vCPUs (AMD EPYC).", "Together these used 52 vCPU-minutes."]}}